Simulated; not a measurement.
{"formula": "PdAu2Te6", "space_group": "P-31m", "property": "optical response and colour of a metal", "method": {"name": "r²SCAN+rVV10", "program": "dft", "known_error": "In our tests on 21 metals, its reflectance near 633 nm missed the measured one by 4 percentage points in the median, but by 19 to 28 in copper, TiN and AuAl₂, and in an earlier test by 38 in VN."}, "notes": ["The spectrum is that of independent particles, without local fields or spin–orbit coupling. The free electrons' damping isn't calculated, but taken as 0.1 eV. The transitions between bands are smeared by 0.1 eV, and their lifetimes, which would smooth peaks and dips, are left out.", "A reflectance is a flat surface's at normal incidence, and the colour is that of its mirror reflection in daylight. They and ε are means over polarisations. The film is free-standing and has that mean ε, and the sunlight is AM1.5G. The sphere is far smaller than the wavelength, and a value for a range is a mean over photon energy.", "r²SCAN+rVV10 puts the filled d bands of Au too high, so any transitions from them begin too low, in a true metal by some tenths of an eV. Local fields would change ε most for light polarised perpendicular to its layers.", "The lowest plasmon is taken as the first energy at which ε₁ rises through zero with an ε₂ under 2, or under 5 if that zero is sharp. The strongest peak of energy loss can lie far higher. Over 8 eV ε₁ often grazes zero, so the plasmon can be many eV wide, and another zero could have counted. Its energy hasn't been tested against measurement."], "structure": {"cell": {"a": 7.167, "c": 5.128}, "sites": [["Pd", "1a", 0, 0, 0], ["Au", "2c", "1/3", "2/3", 0], ["Te", "6k", 0.3217, 0, 0.2818]], "relaxed_in": "r²SCAN+rVV10", "starting_structure": "a calculated one from the Alexandria database"}, "values": {"unscreened_plasma_energy_of_free_electrons_eV": 6.36, "least_unscreened_plasma_energy_over_polarisations_eV": 6.07, "polarisation_of_plasmon_and_onset": "along c", "lowest_plasmon_eV": 16.58, "interband_onset_eV": null, "reflectance_percent": {"450 nm": 77, "550 nm": 83, "633 nm": 84, "650 nm": 84}, "permittivity_at_633_nm": {"ε1": -27, "ε2": 14}, "interband_ε2": {"0.5 eV": 134, "0.75 eV": 63, "1 eV": 63, "1.25 eV": 50, "1.5 eV": 32, "2 eV": 13, "3 eV": 5.6, "5 eV": 3.6}, "plasmonic_quality_−ε1/ε2_at_633_nm": 1.8, "colour_CIELAB": {"L*": 93, "a*": -1, "b*": 5, "C*": 5}, "sunlight_absorbed_by_an_opaque_piece_percent": 18, "daylight_through_a_10_nm_film_percent": 25, "width_of_hyperbolic_range_eV": 0.0, "absorption_of_a_small_sphere_in_water_um2_per_um3": {"400 to 700 nm": 15, "700 to 1350 nm": 1.8}, "mean_interband_ε2_from_800_to_2500_nm": 61}, "ground_state": {"method": "r²SCAN+rVV10", "program": "dft", "energy_above_hull_meV_per_atom": 7, "magnetic_order": "none"}, "notes_on_the_results": {"notes": ["The free electrons' plasma energy is 6.36 eV (6.1 across c and 6.9 along c). The plasmon is given for light polarised along c, where the crystal conducts best. That polarisation's ε₁ first rises through zero at 7.19 eV, but with an ε₂ of 2.6 that is too damped to count as a plasmon. With such a loss a zero counts only if its width is under a fifth of its energy, and this one's width is 2.07 eV. The lowest zero that is sharp, or has little loss, is the plasmon at 16.58 eV.", "Up to 8 eV, the mean ε₂ of the transitions between bands has a local peak of 4.5 at 7.1 eV. For light polarised along c, the ε₂ of the transitions between bands is already over 1 at 0.3 eV, the lowest energy that is looked at, so no onset is given. A clear window, in which it stays under 1 just above the plasmon, is looked for only where the plasmon lies under 5 eV.", "Between 0.5 and 5 eV, a small sphere of it in water absorbs with its most prominent peak at 4.56 eV, where its cross-section for each volume is 143 μm² per μm³ and ε is −2.9 + 2.8i. The sphere's plasmon needs ε₁ near −3.5 and a small ε₂.", "From 6.05 eV to 7.07 eV, ε₁ is negative for one polarisation and positive for another, and that is the widest of several such stretches. But to count as hyperbolic it has to be larger in size than ε₂ in both, and no such range is 0.05 eV wide. Within that stretch it comes nearest at 6.91 eV, where ε is 0.59 + 5.0i across c and −0.37 + 3.1i along c."]}, "run_times": {"this_property": ["r²SCAN+rVV10 single point with independent-particle optics (9 atoms, 324 k-points, 148 bands, k·p interpolation between the k-points): 1.7 min on 4 vCPUs (AMD EPYC)."]}}